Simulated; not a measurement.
{"formula": "FeZrF6", "space_group": "P-1", "property": "Bader charges", "method": {"name": "r²SCAN+U (U = 2.5 eV on Fe), with Bader's analysis of the density", "program": "our DFT code", "known_error": "In our tests on over 100 crystals, our DFT code's and VASP's mean charges of an element differed by 0.01 e in the median, and by about 0.3 e at most, in perchlorates, where our DFT code's match a calculation with all the electrons."}, "notes": ["A Bader charge is not an oxidation state: in a salt it's usually smaller, and in an alloy it also counts how the atoms share the space.", "Our own script averages the atoms' charges, and gives any maximum of the density on a bond between two like atoms of a non-metal or metalloid to those atoms.", "The remaining notes are on the crystal's structure and ground state.", "In our tests on five chlorides and bromides, the gap in r²SCAN with a U was up to 1.5 eV too narrow. We have tested no fluoride, whose gap may be several eV too narrow.", "r²SCAN+U can choose the wrong magnetic order, or give one to a crystal that really has none."], "caution": "The crystal's structure or ground state is in some doubt; see the notes after the results.", "values": {"mean_charges_e": {"Fe": 1.65, "Zr": 2.9, "F": -0.76}, "mean_basin_volumes_Å3": {"Fe": 9.6, "Zr": 9.9, "F": 16.4}}, "structure": {"cell": {"a": 5.46, "b": 5.521, "c": 5.687, "alpha": 61.53, "beta": 61.83, "gamma": 60.25}, "sites": [["Fe", "1a", 0, 0, 0], ["Zr", "1h", 0.5, 0.5, 0.5], ["F", "2i", 0.1651, 0.3443, 0.7452], ["F", "2i", 0.2478, 0.8349, 0.2526], ["F", "2i", 0.3455, 0.7469, 0.743]], "relaxed_in": "r²SCAN+U (U = 2.5 eV on Fe)", "starting_structure": "a calculated one from the Open Quantum Materials Database"}, "ground_state": {"method": "r²SCAN+U", "program": "our DFT code", "energy_above_hull_meV_per_atom": 20, "magnetic_order": "antiferromagnetic"}, "notes_on_the_results": {"notes": ["The basins leave out 5% of the cell, where the density is under 0.001 electrons per bohr³.", "The remaining notes are on the crystal's structure and ground state.", "The crystal's relaxation moved far from the starting structure."]}, "run_times": {"this_property": ["Our DFT code, r²SCAN+U single point with Bader charges (16 atoms, 196 k-points, spin-polarised): 46 s on 16 vCPUs (Intel Xeon)."]}}